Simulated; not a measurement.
{"formula": "SnGeS3", "space_group": "P2_1/c", "property": "point defect", "of": {"defect": "N on S's site", "site": ["S", "4e", 0.0529, 0.6769, 0.9196]}, "method": {"name": "HSE06 supercell at one k-point, with the atoms held where r²SCAN+rVV10 left them after a search in PBEsol, and corrected for its size", "program": "VASP 6.6.1, with our DFT code for the band gap and the permittivities, and pydefect 0.10.1 for the correction", "known_error": "Only two deep acceptors' levels were checked, which were 0.06 and 0.13 eV deeper than measured; it binds localised holes less deeply than our study in r²SCAN, by up to 2 eV in the widest gaps."}, "notes": ["VASP then ran HSE06 on three of the defect's structures and on the perfect cell, with the atoms held. Those are the states that were stable in r²SCAN or might become so, and the hybrid hasn't tested any other charge. The valence-band top is the perfect cell's highest level, moved by r²SCAN's step from its k-point to the true top, and the gap of 2.2 eV is HSE06's by our DFT code. These values leave out spin–orbit coupling, which hardly changes the ground state's gap.", "Only the nearest neighbours are listed, so longer bonds may be left out.", "The remaining notes are on the crystal's structure and ground state.", "The gap in r²SCAN+rVV10 is typically 20 to 30% too narrow, by our tests."], "caution": "The crystal's structure or ground state is in some doubt; see the notes after the results.", "structure": {"cell": {"a": 7.312, "b": 10.14, "c": 6.849, "beta": 105.2}, "sites": [["Sn", "4e", 0.1234, 0.0802, 0.2743], ["Ge", "4e", 0.3177, 0.7093, 0.4966], ["S", "4e", 0.0529, 0.6769, 0.9196], ["S", "4e", 0.2225, 0.5054, 0.415], ["S", "4e", 0.4907, 0.2159, 0.6873]], "relaxed_in": "r²SCAN+rVV10", "starting_structure": "a measured one from the Crystallography Open Database"}, "values": {"host_band_gap_eV": 2.17, "stable_charges": [0, -1], "further_charges_may_be_stable": true, "transition_levels": [{"charges": "0/-1", "above_valence_band_eV": 0.09, "below_conduction_band_eV": 2.08}]}, "ground_state": {"method": "r²SCAN+rVV10", "program": "our DFT code", "energy_above_hull_meV_per_atom": 0, "magnetic_order": "none"}, "notes_on_the_results": {"notes": ["Charges from +1 to −1 were calculated, in a supercell of 60 atoms whose images lie 10.1 Å apart. There, at one mean-value k-point, away from Γ, VASP relaxed twelve defect structures with PBEsol, and then, with r²SCAN+rVV10, the best at each charge that the defect held. A relaxation stops, often at its first step in the second functional, once it is predicted to gain under 4 meV more in the first or 8 meV in the second, and that gain is counted. One that runs out of steps may have up to 50 meV left. The size correction (after Kumagai and Oba) uses a static permittivity of 9 to 57 by axis. Of three sites it is on the one that is lowest at a charge of −1, by 0.02 and 0.04 eV in PBEsol. Its other charges were started only there, and on another site its levels may differ.", "As the Fermi level rises through the gap, the defect's charge goes from 0 to −1. (0/−1) lies 0.09 eV above the valence-band top and 2.08 eV below the conduction-band bottom. No positive state was found to be stable in the gap (but no starting structure put a second hole into the first one's distortion).", "Counting from the valence-band top, the study from r²SCAN+rVV10's energies, in the same gap, has (0/−1) at 0.19 eV. That study's energy at a charge of 0 isn't plain r²SCAN's, whose self-interaction tends to spread a carrier. The trapped hole's energy is taken from its orbital, as calculated in the same structure without that carrier.", "At a charge of −1, it has 1 Ge at 1.86 Å and 3 Sn at 2.30 to 2.41 Å, where S had 1 Ge at 2.20 Å. At a charge of 0, with one unpaired electron and 68% of the atoms' spin on one Sn, one N and one S, it has 1 Ge at 1.88 Å and 2 Sn at 2.19 to 2.42 Å, where S had 1 Ge at 2.20 Å.", "The remaining notes are on the crystal's structure and ground state.", "Learned potentials relaxed some other structures of this formula and put them higher, and DFT didn't calculate them, so one may still be lower."]}, "run_times": {"this_property": ["Our DFT code, r²SCAN single point (20 atoms, 20 k-points): 8 s on 4 vCPUs (AMD EPYC).", "Our DFT code, r²SCAN single point (20 atoms, 90 k-points): 15 s on 16 vCPUs (AMD EPYC).", "Our DFT code, r²SCAN single point with band energies, 2 runs (20 atoms, 20 k-points): 9 s (bands at 30 k-points) and 16 s (bands at 78 k-points) on 16 vCPUs (AMD EPYC).", "Our DFT code, r²SCAN single point with band energies (20 atoms, 20 k-points, bands at 10 k-points): 10 s on 4 vCPUs (AMD EPYC).", "Our DFT code, HSE06 single point with band energies (20 atoms, 24 k-points, bands at 2 k-points): 2.1 min on 32 vCPUs (AMD EPYC).", "Our DFT code, r²SCAN single point with band energies (20 atoms, 40 k-points, bands at 4 k-points): 20 s on 4 vCPUs (AMD EPYC).", "Our DFT code, r²SCAN DFPT Γ-point phonons, permittivity and Born charges with their ground state (20 atoms, 32 k-points, further k-points of its own for the field's response): 88 s on 16 vCPUs (AMD EPYC).", "Our DFT code, r²SCAN DFPT Γ-point phonons with their ground state (20 atoms, 120 k-points): 2.5 min on 16 vCPUs (AMD EPYC).", "pydefect, finite-size charge corrections, 17 runs: 2 to 5 s each on 4 vCPUs (AMD EPYC), summing to 53 s.", "Its runs, timed or not, include those on the perfect crystal, and the semilocal search for the defect's structures."]}}